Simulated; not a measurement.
{"formula": "Ta2O5", "space_group": "Cm", "property": "point defect", "of": {"defect": "S on O's site", "site": ["O", "2a", 0.5946, 0, 0.3662]}, "method": {"name": "r²SCAN supercell at one k-point, searched from several starting structures in PBEsol, relaxed in VASP, given its energies by single points in our DFT code, corrected for its size, and set against HSE06's band edges", "program": "VASP 6.6.1 for the supercells' structures, with our DFT code for their energies, our DFT code for the band edges and the permittivity, and pydefect 0.10.1 for the correction", "known_error": "This sort of defect wasn't checked systematically, but donors' levels deeper than 0.1 eV were 0.4 eV from measured ones on average, and anion vacancies' 0.6 eV; formation energies were 0.5 eV off for Schottky and Frenkel pairs, nearly all in halides, and a like calculation of neutral oxygen vacancies was 0.8 eV off. All those tests but the oxygen vacancies' had VASP's energies for the supercells, and not our DFT code's. The cells weren't relaxed again in our DFT code, which would usually change the energies only slightly. A capture's relaxation and emission peak are more sensitive to that."}, "notes": ["The remaining notes are on the crystal's structure and ground state.", "In a wide-gap oxide of Ti, V, Nb, Ta, Mo or W, the gap in r²SCAN is typically 0 to 15% below the measured edge of absorption, by our tests."], "caution": "Some of these results are doubtful; see the notes after them.", "structure": {"cell": {"a": 12.646, "b": 6.989, "c": 7.149, "beta": 121.84}, "sites": [["Ta", "2a", 0, 0, 0], ["Ta", "2a", 0.0483, 0, 0.5536], ["Ta", "2a", 0.4796, 0, 0.4523], ["Ta", "2a", 0.5438, 0, 0.0457], ["Ta", "4b", 0.2739, 0.2641, 0.0405], ["O", "2a", 0.0739, 0, 0.3191], ["O", "2a", 0.3158, 0, 0.161], ["O", "2a", 0.5091, 0, 0.7393], ["O", "2a", 0.5946, 0, 0.3662], ["O", "2a", 0.7285, 0, 0.1449], ["O", "2a", 0.8262, 0, 0.9457], ["O", "2a", 0.9562, 0, 0.7042], ["O", "4b", 0.1249, 0.208, 0.0603], ["O", "4b", 0.165, 0.1949, 0.737], ["O", "4b", 0.4238, 0.2005, 0.9943], ["O", "4b", 0.4255, 0.269, 0.3751]], "relaxed_in": "r²SCAN", "starting_structure": "a calculated one from the Materials Project"}, "values": {"host_band_gap_eV": 4.64, "stable_charges": [4, 0], "further_charges_may_be_stable": true, "transition_levels": [{"charges": "+4/0", "above_valence_band_eV": 2.15, "below_conduction_band_eV": 2.49}], "formation_energy_with_fermi_level_at_valence_band_top_eV": {"+4": null, "+3": -5.99, "+2": -3.68, "+1": -1.4, "0": 0.1}, "formation_energy_with_fermi_level_in_mid_gap_eV": 0.1, "growth_for_these_energies": {"favours_the_defect": "most", "chemical_potentials_from_elements_at_0_K_eV": {"S": 0.0, "O": -2.72}, "in_equilibrium_with": ["elemental S", "solid Ta₁₂O₂₉ (structure by analogy)"]}}, "ground_state": {"method": "r²SCAN", "program": "our DFT code", "energy_above_hull_meV_per_atom": 56, "magnetic_order": "none"}, "notes_on_the_results": {"notes": ["Charges from +4 to −2 were calculated, in a supercell of 84 atoms whose images lie 10.0 Å apart. There, at one mean-value k-point, away from Γ, VASP relaxed 28 defect structures with PBEsol, and then, with r²SCAN, the best at each charge that the defect held. A relaxation stops, often at its first step in the second functional, once it is predicted to gain under 4 meV more in the first or 8 meV in the second, and that gain is counted. One that runs out of steps may have up to 50 meV left. The size correction (after Kumagai and Oba) uses a static permittivity of 22 to 33 by axis. Of three sites it is on the one that is lowest at a charge of 0, by 1.12 and 2.35 eV in PBEsol. Its other charges were started only there, and on another site its levels may differ. Of the eleven sites that O has, only three were calculated.", "Aligned by the mean electrostatic potential, HSE06's valence-band top lies 0.70 eV below r²SCAN's, and its conduction-band bottom 0.36 eV above r²SCAN's, whose gap is 3.57 eV with the supercell's settings. These values leave out spin–orbit coupling, which narrows the ground state's gap by 0.04 eV. Unless it is said below, a deep level stays put while those edges move, so its depth changes by that edge's shift.", "The formation energies and levels are from single points in our DFT code with r²SCAN, at the same k-point, on the structures that VASP relaxed: the perfect cell's and the defect's at charges of +4, +3, +2, +1 and 0. The elements' energies are our DFT code's too, as the chemical potentials are. The structures, the spins, the orbitals that decide which states count and the relaxation that follows a capture are VASP's. So are r²SCAN's own gap and band edges above, and the energy by which the perfect crystal traps a carrier, which therefore compares only roughly with the energies here.", "The level (+4/0) takes more than one electron at once (negative U), and there the charge +3 lies 0.35 eV higher, +2 lies 0.51 eV higher and +1 lies 0.65 eV higher.", "At a charge of 0, it has 2 Ta at 2.27 to 2.51 Å, where O had 2 Ta at 1.85 to 2.03 Å, and lies 0.6 Å off the site. At a charge of +4, it has 2 O at 1.64 to 1.70 Å, where O had 2 Ta at 1.85 to 2.03 Å (of which 2 Ta are now 3.13 to 3.47 Å away), and lies 2.0 Å off the site, and one O atom has moved 2.6 Å towards the defect's site.", "At a charge of +2 it or the atoms near it can rearrange, but the best such structure that was found misses being stable by 0.51 eV where it comes nearest: it has 1 O at 1.69 Å, where O had 2 Ta at 1.85 to 2.03 Å (of which 2 Ta are now 3.92 to 4.02 Å away), and lies 3.0 Å off the site, and one O atom has moved 2.8 Å towards the defect's site.", "O₂ is taken as no richer than at 1000 K and 1 bar, and all else is at 0 K. With the Fermi level near enough to the valence-band top its energy is below zero, so it would form until it had pushed the Fermi level back.", "No charge more positive than +4 was calculated, though it may reach one, so a level may be missing, and the formation energy too high. At a charge of +4 it has moved so far that it is really an interstitial beside a vacancy. An electron that might trap itself beside it wasn't sought. Only the nearest neighbours are listed, so longer bonds may be left out. In such a compound of Ta, HSE06's gap may be too wide as well as too narrow, and the levels' depths err with it. The edges' error also passes into the formation energies of charged states, and of those with a shallow or localised carrier.", "With two or more holes, this defect may have a lower structure than the search found, since the atoms around it can then bond or move in more ways than were tried. So the values that this is likeliest to change aren't given, and the others are for the structures that were found.", "The remaining notes are on the crystal's structure and ground state.", "The crystal lies 56 meV per atom above another structure of this formula, one built by analogy with a form of Nb₂O₅, in space group C2/c.", "Another structure of this formula, one from the Materials Project in space group C2/m, lies 42 meV per atom below the crystal."]}, "run_times": {"this_property": ["Our DFT code, r²SCAN single point (21 atoms, 48 k-points): 16 s on 4 vCPUs (AMD EPYC).", "Our DFT code, HSE06 single point with band energies (21 atoms, 3×3×3 k-mesh, bands at 6 k-points): 1.9 min on 16 vCPUs (AMD EPYC).", "Our DFT code, r²SCAN single point with band energies (21 atoms, 75 k-points, bands at 4 k-points): 26 s on 4 vCPUs (AMD EPYC).", "Our DFT code, r²SCAN DFPT Γ-point phonons, permittivity and Born charges with their ground state (21 atoms, 48 k-points, further k-points of its own for the field's response): 69 s on 16 vCPUs (AMD EPYC).", "pydefect, finite-size charge corrections, 28 runs: 2 to 5 s each on 4 vCPUs, summing to 72 s.", "Our DFT code, r²SCAN single point, 6 runs (84 atoms, 1 k-point): from 35 s to 57 s (spin-polarised, charged cell) on 4 vCPUs (Intel Xeon), summing to 4.5 min.", "Its runs, timed or not, include those on the perfect crystal, and any on an element, but not those behind its hull of competing phases."]}}